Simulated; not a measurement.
{"formula": "SbSe2", "space_group": "C2/m", "property": "point defect", "of": {"defect": "Sb vacancy", "site": ["Sb", "4i", 0.1191, 0, 0.4163]}, "method": {"name": "r²SCAN+rVV10 supercell at one k-point, searched from several starting structures in PBEsol, corrected for its size, and set against HSE06's band edges", "program": "VASP 6.6.1, with our DFT code for the band edges and the permittivity, and pydefect 0.10.1 for the correction"}, "notes": ["Charges from +3 to −3 were calculated, in a supercell of 48 atoms whose images lie 10.2 Å apart. There, at one mean-value k-point, away from Γ, VASP relaxed 19 defect structures with PBEsol, and then, with r²SCAN+rVV10, the best at each charge that the defect held. A relaxation stops, often at its first step in the second functional, once it is predicted to gain under 4 meV more in the first or 8 meV in the second, and that gain is counted. One that runs out of steps may have up to 50 meV left. The size correction (after Kumagai and Oba) uses a static permittivity of 11 to over 200 by axis. Of two sites it is on the one that is lowest at a charge of +1, by 0.14 eV in PBEsol. Its other charges were started only there, and on another site its levels may differ.", "The remaining notes are on the crystal's structure and ground state.", "Without spin–orbit coupling, a narrow gap in r²SCAN+rVV10 of a compound of Sb, Te, Hg or Tl can be too wide as well as too narrow."], "caution": "Some of these results are doubtful; see the notes after them.", "structure": {"cell": {"a": 16.319, "b": 4.06, "c": 12.188, "beta": 125.35}, "sites": [["Sb", "4i", 0.1191, 0, 0.4163], ["Sb", "4i", 0.1879, 0, 0.076], ["Se", "4i", 0.1635, 0, 0.8455], ["Se", "4i", 0.2913, 0, 0.6509], ["Se", "4i", 0.4119, 0, 0.4441], ["Se", "4i", 0.4672, 0, 0.0652]], "relaxed_in": "r²SCAN+rVV10", "starting_structure": "a calculated one from the Alexandria database"}, "values": {"host_band_gap_eV": 1.2, "stable_charges": null, "transition_levels": [{"charges": "-2/-3", "above_valence_band_eV": null, "below_conduction_band_eV": null}], "formation_energy_with_fermi_level_at_valence_band_top_eV": {"-2": null, "-3": 1.78}, "formation_energy_with_fermi_level_in_mid_gap_eV": -0.02, "growth_for_these_energies": {"favours_the_defect": "most", "chemical_potentials_from_elements_at_0_K_eV": {"Sb": -0.73}, "in_equilibrium_with": ["elemental Se"]}, "opposite_growth": {"chemical_potentials_from_elements_at_0_K_eV": {"Sb": -0.71}, "in_equilibrium_with": ["solid Sb₂Se₃ from the Materials Project"], "adds_to_formation_energy_eV": 0.02}}, "ground_state": {"method": "r²SCAN+rVV10", "program": "our DFT code", "energy_above_hull_meV_per_atom": 0, "magnetic_order": "none"}, "notes_on_the_results": {"notes": ["Aligned by the mean electrostatic potential, HSE06's valence-band top lies 0.16 eV below r²SCAN+rVV10's, and its conduction-band bottom 0.18 eV above r²SCAN+rVV10's, whose gap is 0.86 eV with the supercell's settings. These values leave out spin–orbit coupling, which narrows the ground state's gap by 0.04 eV. Unless it is said below, a deep level stays put while those edges move, so its depth changes by that edge's shift.", "The level (−2/−3) isn't settled: at a charge of −2, its hole might trap itself in so polar a crystal, and no distortion that would trap it was calculated. It isn't known whether the defect can turn positive. At a charge of −1 the hole has a wide orbital made of the band's own states, so that hole's energy is counted from the valence-band top, and moves with it from r²SCAN to HSE06.", "At a charge of −1, its 5 nearest Se (at first 2.60 to 2.88 Å away) move by up to 0.1 Å outwards and 0.3 Å inwards. At a charge of −3, its 5 nearest Se (at first 2.60 to 2.88 Å away) move by up to 0.2 Å outwards and 0.6 Å inwards, and two Se have formed a bond of 2.48 Å.", "These further numbers aren't settled. A state at a charge of −2 isn't counted, since a carrier might trap itself more deeply. If it is counted, then by r²SCAN+rVV10's own states, at −1, −2 and −3, (−1/−2) lies 0.06 eV above the valence-band top, and (−2/−3) lies 0.07 eV above the valence-band top. A carrier in a wide orbital is counted from its band edge there, and moves with it from r²SCAN to HSE06. The energy of so spread a hole depends on the cell. At its one k-point, the perfect crystal's highest filled level lies 0.10 eV below the valence-band top. With a calculated band mass of 0.29 free-electron masses, a hydrogen-like model would bind the hole at a charge of 0 by under 0.01 eV.", "Whether a charge more positive than −2 is stable isn't known, since that turns on an energy that this method can't give.", "These numbers aren't settled, and are only for information. The charges that came out stable are 0, −1 and −3. With the Fermi level at the valence-band top, the formation energy came out at 1.64 eV or less at a charge of 0, 1.65 eV at −1 and 1.76 eV or less at −2. A bound isn't a run's energy, but that of the next charge with a weakly bound carrier added. Counted from the valence-band top, the runs put the level (−1/−3) at 0.07 eV.", "With the Fermi level less than 0.60 eV below the conduction-band bottom its energy is below zero, so it would form until it had pushed the Fermi level back.", "The remaining notes are on the crystal's structure and ground state.", "Learned potentials relaxed some other structures of this formula and put them higher, and DFT didn't calculate them, so one may still be lower."], "on_the_method": {"known_error": "This sort of defect wasn't checked systematically, but donors' levels deeper than 0.1 eV were 0.4 eV from measured ones on average, and anion vacancies' 0.6 eV; formation energies were 0.5 eV off for Schottky and Frenkel pairs, nearly all in halides, and a like calculation of neutral oxygen vacancies was 0.8 eV off."}}, "run_times": {"this_property": ["Our DFT code, r²SCAN single point, 2 runs (12 atoms): 10 s (36 k-points) and 20 s (120 k-points) on 4 vCPUs (AMD EPYC).", "Our DFT code, r²SCAN single point with band energies, 2 runs (12 atoms, 36 k-points): 7 s (bands at 50 k-points) and 14 s (bands at 52 k-points) on 16 vCPUs (AMD EPYC).", "Our DFT code, r²SCAN single point with band energies, 3 runs (12 atoms, 36 k-points): from 14 s to 25 s (both of those: bands at 15 k-points) on 4 vCPUs, summing to 60 s.", "Our DFT code, HSE06 single point with band energies (12 atoms, 54 k-points, bands at 7 k-points): 6.3 min on 16 vCPUs (AMD EPYC).", "Our DFT code, r²SCAN single point with band energies (12 atoms, 81 k-points, bands at 4 k-points): 15 s on 4 vCPUs (AMD EPYC).", "Our DFT code, r²SCAN DFPT Γ-point phonons, permittivity and Born charges with their ground state (12 atoms, 81 k-points, 375-point k-mesh for the density and further k-points of its own for the field's response): 13 s on one H100 GPU.", "Our DFT code, r²SCAN DFPT Γ-point phonons with their ground state (12 atoms, 300 k-points): 8 s on one H100 GPU.", "pydefect, finite-size charge corrections, 19 runs: 3 to 4 s each on 4 vCPUs (AMD EPYC), summing to 66 s.", "Its runs, timed or not, include those on the perfect crystal, and any on an element, but not those behind its hull of competing phases."]}}